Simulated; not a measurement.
{"formula": "Hf2Al3C4", "space_group": "P6_3/mmc", "property": "Raman spectrum", "method": {"name": "harmonic modes at Γ, from force constants by perturbation theory in r²SCAN", "program": "The DFT code, with our own scripts for the modes and their symmetries", "known_error": "In our tests on 8 metals, half of 23 measured Raman lines were met within 2.1%, but three were 13 to 15% off."}, "notes": ["Only a few kinds of bond are examined in naming a mode's motion, so it may also stretch others.", "The lines' areas aren't calculated.", "The k-points can move a metal's low modes far: in our tests a denser mesh raised one by half in one metal, and made a large imaginary one real in another.", "Wavevectors q are in the reciprocal axes of the conventional cell.", "The values leave out spin–orbit coupling."], "caution": "Some of these results are doubtful; see the notes after them.", "values": {"lines_allowed_by_symmetry": 11, "strongest_line_cm-1": null, "strongest_line_percent_of_area": null, "strongest_line_efficiency_1e-9_per_cm_per_sr": null, "total_efficiency_1e-9_per_cm_per_sr": null, "lines": [{"frequency_cm-1": 98, "symmetry": "E2g", "kinetic_energy_and_motion": "Hf 60%, Al 29%"}, {"frequency_cm-1": 116, "symmetry": "E1g", "kinetic_energy_and_motion": "Hf 96%"}, {"frequency_cm-1": 151, "symmetry": "E2g", "kinetic_energy_and_motion": "Al 45%, Hf 39%, C 16%"}, {"frequency_cm-1": 195, "symmetry": "A1g", "kinetic_energy_and_motion": "Hf 92%"}, {"frequency_cm-1": 245, "symmetry": "E1g", "kinetic_energy_and_motion": "Al 74%, C 22%"}, {"frequency_cm-1": 285, "symmetry": "E2g", "kinetic_energy_and_motion": "Al 75%, C 24%"}, {"frequency_cm-1": 402, "symmetry": "A1g", "kinetic_energy_and_motion": "Al 66%, C 26%"}, {"frequency_cm-1": 597, "symmetry": "E1g", "kinetic_energy_and_motion": "C 77%, Al 23%; stretches Al–C"}, {"frequency_cm-1": 599, "symmetry": "E2g", "kinetic_energy_and_motion": "C 77%, Al 23%; stretches Al–C"}, {"frequency_cm-1": 643, "symmetry": "A1g", "kinetic_energy_and_motion": "C 71%, Al 29%"}, {"frequency_cm-1": 815, "symmetry": "E2g", "kinetic_energy_and_motion": "C 72%, Al 28%; stretches Al–C"}], "optical_modes_by_where_symmetry_allows_them": {"Raman": "3A1g + 3E1g + 5E2g", "infrared": "5A2u + 5E1u", "neither Raman nor infrared": "5B1g + 4B2u + 4E2u"}}, "structure": {"cell": {"a": 3.324, "c": 22.055}, "sites": [["Hf", "4f", "1/3", "2/3", 0.5578], ["Al", "2c", "1/3", "2/3", 0.25], ["Al", "4e", 0, 0, 0.1588], ["C", "2a", 0, 0, 0], ["C", "2b", 0, 0, 0.25], ["C", "4f", "1/3", "2/3", 0.1273]], "relaxed_in": "r²SCAN", "starting_structure": "a calculated one from the Materials Project"}, "ground_state": {"method": "r²SCAN", "program": "dft", "energy_above_hull_meV_per_atom": 0, "magnetic_order": "none"}, "notes_on_the_results": {"notes": ["In r²SCAN the crystal has no gap, so any laser would be in resonance.", "Its harmonic spectrum, by frozen waves, has a mode of 53i cm⁻¹ at q = (1/4, 1/4, 0), so the crystal may distort at 0 K, and all of this is for the undistorted structure."]}, "run_times": {"this_property": ["r²SCAN DFPT Γ-point phonons with their ground state (18 atoms, 675 k-points): 20 min on 16 vCPUs (AMD EPYC)."]}}